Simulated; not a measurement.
{"material": "amorphous Si₂₉Bi₂₀Ti₂₀Te₃₁ oxide", "family": "optical oxide films and glasses", "design": {"base": "Bi", "second": "Te", "second_percent": 31, "third": "Si", "third_percent": 29, "fourth": "Ti", "fourth_percent": 20}, "nominal_atomic_percent": {"Bi": 6.9, "O": 65.52, "Si": 10.0, "Te": 10.69, "Ti": 6.9}, "method": "One cell of this glass, which learned potentials quenched from the melt and DFT then relaxed. One cell's values scatter about the glass's. Springs kept the hot anions from pairing. So fast a quench leaves more disorder than a real glass has, and the composition may really crystallise or unmix. VASP then calculated the cells in r²SCAN+rVV10 at one k-point, without spin. A cell counts as relaxed if no force is over 0.15 eV/Å. A learned potential proposes how the ions follow a strain or a field, and directions in which it slides are pinned. That can leave one cell's modulus a fifth too high. The moduli are Voigt's averages, an upper bound. Neighbours are counted within 1.32 times the cation's usual distance to its three nearest anions, and their means are over the cations. The mean bond length averages each kind of bond's median. The formation energy is from the elements' crystals and molecules, whose runs had their own cutoff and k-meshes, with no correction. The electrons' responses are plain r²SCAN's. ε∞ and the Born charges are from our DFT code, by perturbation theory on a 3×3×3 mesh, and the ions' part of κ from its r²SCAN+rVV10 forces at one k-point. For the charges and the ions' part, our DFT code first relaxed each cell's atoms and volume again, in r²SCAN+rVV10. ε∞, the other values and any relaxed structure shown are of the cells as VASP had relaxed them. The spectrum is VASP's, of independent electrons on a 2×2×2 mesh, with the empty bands raised by HSE06's shift. Tauc's line is fitted where α is 30,000 to 200,000 per cm, and no gap is given where it ends well below the cells' lowest transitions. The index is at 633 nm, from our DFT code's ε∞, with that spectrum's dispersion.", "check_against_measurements": {"summary": "Against measurements on dense films and bulk glasses of oxides and oxynitrides, this method's mean error, and its root-mean-square error in a change, were: density 1% low and 5% (45 cases); Young's modulus 18% low and 21% (29 cases); index 1% high and 3% (34 cases); dielectric constant κ 3% low and 37% (76 cases); Tauc gap 13% low and 23% (31 cases, and 1 with no value). Over amorphous materials of all sorts, they were 1% high and 2% for 50 bond lengths, and 1% high and 13% for 53 coordination numbers. No formation energy or thermal conductivity was compared. Those cases had ε∞, the Born charges and the forces from VASP, so the index and κ with our DFT code's haven't been compared with measurements.", "properties": {"density": {"bar": "met", "least_change_taken_as_resolved": "12%"}, "Young's modulus": {"bar": "missed, with an error in a change of 21% (23% among films), against a bar of 11% and 64% for predicting no change", "least_change_taken_as_resolved": "26%"}, "refractive index": {"bar": "missed, with an error in a change of 4.1% among films, against a bar of 3.5% and 19% for predicting no change", "least_change_taken_as_resolved": "7%"}, "dielectric constant κ": {"bar": "missed, with an error in a change of 37% (45% among films), against a bar of 15% and 90% for predicting no change", "least_change_taken_as_resolved": "57%"}, "Tauc gap": {"bar": "missed, with an error in a change of 23%, against a bar of 9% and 39% for predicting no change", "least_change_taken_as_resolved": "26%"}, "mean bond length": {"bar": "missed, with an error in a change of 2.7% among films, against a bar of 2% and 22% for predicting no change", "least_change_taken_as_resolved": "4%"}, "mean coordination number": {"bar": "missed, with an error in a change of 13% (15% among films), against a bar of 10% and 69% for predicting no change", "least_change_taken_as_resolved": "17%"}}}, "atoms_in_the_cell": {"Bi": 6, "O": 65, "Si": 10, "Te": 11, "Ti": 7}, "density_g_per_cm3": 4.877, "youngs_modulus_gpa": 67.856, "mean_coordination": 4.382, "mean_bond_length_angstrom": 1.911, "formation_energy_ev_per_atom": -2.163, "static_dielectric_constant": 17.133, "refractive_index": 2.03, "tauc_gap_ev": 3.913, "bulk_modulus_gpa": 45.281, "shear_modulus_gpa": 27.137, "electronic_dielectric_constant": 3.934, "hse06_gap_between_levels_at_gamma_ev": 3.836, "failures": [], "structure_from_the_learned_potential": {"cubic_cell_side_angstrom": 11.372, "positions_angstrom": {"Bi": [[6.002, 5.483, 1.689], [0.952, 6.773, 9.939], [8.197, 6.567, 5.787], [3.377, 7.972, 3.771], [9.267, 6.016, 11.321], [1.95, 11.237, 9.711]], "O": [[0.066, 6.209, 0.821], [1.302, 1.812, 9.415], [8.992, 8.136, 1.269], [6.327, 7.604, 8.619], [2.338, 8.983, 5.971], [10.364, 3.419, 1.812], [4.191, 0.558, 2.028], [1.995, 10.581, 2.802], [10.816, 10.448, 9.462], [9.419, 5.026, 9.257], [3.771, 9.364, 1.264], [2.148, 0.034, 0.458], [6.373, 10.837, 8.902], [2.115, 8.197, 10.825], [7.169, 6.501, 11.038], [1.058, 8.434, 8.482], [5.408, 0.623, 6.721], [2.668, 5.642, 0.055], [1.256, 3.251, 0.531], [1.77, 7.765, 2.148], [10.234, 7.887, 10.284], [8.194, 2.614, 3.209], [5.646, 2.958, 7.826], [2.934, 3.694, 8.368], [6.425, 9.086, 1.472], [2.048, 6.32, 4.39], [10.047, 8.041, 4.629], [4.482, 10.175, 5.055], [3.927, 0.682, 9.234], [2.133, 6.295, 7.571], [6.449, 1.921, 10.061], [8.95, 9.335, 7.935], [6.022, 2.386, 1.309], [10.582, 1.5, 5.289], [3.607, 4.483, 5.751], [7.45, 9.123, 10.357], [6.448, 9.335, 6.64], [4.804, 7.477, 10.797], [8.167, 4.733, 1.564], [0.741, 1.672, 2.779], [0.026, 9.663, 0.78], [7.101, 5.135, 7.105], [0.403, 3.899, 8.032], [9.728, 0.465, 7.563], [5.728, 4.089, 3.407], [10.612, 10.557, 3.243], [7.992, 1.145, 5.66], [3.184, 2.836, 3.712], [8.242, 4.968, 4.465], [5.644, 1.579, 4.119], [11.206, 9.861, 6.714], [1.645, 1.838, 6.839], [11.036, 1.013, 0.72], [1.794, 4.846, 2.437], [7.076, 6.992, 2.829], [4.584, 7.421, 5.801], [7.998, 9.442, 3.405], [5.562, 5.229, 9.504], [8.431, 2.326, 0.508], [10.005, 5.898, 6.608], [4.177, 6.724, 2.194], [0.922, 3.58, 4.91], [9.187, 2.994, 7.071], [3.782, 3.556, 1.308], [7.158, 0.091, 0.464]], "Si": [[9.368, 1.527, 6.403], [10.231, 10.349, 7.947], [6.002, 6.766, 9.966], [6.958, 1.709, 0.203], [8.75, 3.261, 1.81], [3.11, 10.797, 1.638], [7.68, 8.345, 2.213], [0.184, 2.389, 1.406], [2.418, 4.318, 0.957], [1.569, 2.789, 8.169]], "Te": [[6.907, 4.064, 8.65], [3.678, 5.234, 7.465], [0.851, 8.056, 6.671], [6.052, 10.021, 11.246], [9.497, 9.8, 4.557], [7.096, 3.425, 4.583], [0.565, 6.416, 2.634], [9.834, 9.542, 11.108], [6.197, 0.041, 5.127], [4.436, 9.085, 6.647], [1.102, 1.668, 4.941]], "Ti": [[3.345, 7.566, 0.605], [5.469, 1.107, 8.56], [10.105, 4.483, 7.725], [0.42, 11.097, 1.906], [4.593, 2.291, 2.516], [7.183, 9.281, 8.369], [2.454, 4.386, 4.321]]}}, "structure_relaxed_by_dft": {"cubic_cell_side_angstrom": 11.367, "positions_angstrom": {"Bi": [[5.987, 5.503, 1.67], [1.253, 6.525, 9.666], [8.349, 6.673, 6.04], [3.338, 8.115, 3.664], [9.325, 6.075, 11.351], [1.97, 11.224, 9.709]], "O": [[0.163, 6.107, 0.616], [1.275, 1.794, 9.358], [9.0, 8.297, 1.221], [6.105, 7.684, 8.437], [2.305, 9.046, 5.819], [10.325, 3.359, 1.714], [3.963, 0.676, 2.279], [1.884, 10.461, 2.748], [10.896, 10.315, 9.329], [9.794, 4.885, 9.569], [3.796, 9.469, 1.216], [2.127, 0.105, 0.475], [6.568, 10.941, 8.817], [2.26, 8.132, 10.596], [7.25, 6.226, 10.497], [1.095, 8.136, 8.158], [5.299, 0.699, 6.798], [2.735, 5.615, 0.081], [1.296, 3.221, 0.522], [1.805, 7.781, 1.88], [10.185, 7.844, 10.2], [8.267, 2.724, 3.337], [6.019, 2.928, 7.963], [3.115, 3.422, 8.325], [6.312, 8.822, 1.376], [1.843, 6.54, 4.185], [9.751, 8.117, 4.709], [4.492, 10.276, 5.028], [3.991, 0.584, 9.312], [3.125, 6.278, 8.441], [6.35, 1.847, 10.288], [8.935, 9.246, 7.858], [5.959, 2.274, 1.535], [10.519, 1.299, 5.21], [2.512, 4.965, 6.141], [7.33, 9.008, 10.284], [6.432, 9.398, 6.58], [4.917, 7.43, 10.84], [8.035, 4.526, 1.356], [0.717, 1.591, 2.688], [0.019, 9.652, 0.633], [7.799, 5.024, 7.606], [0.585, 4.096, 8.109], [9.651, 0.397, 7.53], [5.834, 4.243, 3.451], [10.5, 10.417, 3.122], [7.932, 1.369, 5.767], [3.236, 3.226, 3.99], [8.371, 5.087, 4.638], [5.529, 1.72, 4.282], [11.172, 9.879, 6.596], [1.469, 1.929, 6.768], [11.022, 0.98, 0.607], [1.666, 4.895, 2.419], [7.265, 6.895, 2.725], [4.598, 7.51, 5.557], [7.827, 9.493, 3.316], [5.428, 5.209, 9.253], [8.356, 1.966, 0.753], [10.204, 6.085, 6.845], [4.196, 6.768, 2.19], [0.621, 3.527, 4.697], [9.564, 2.979, 7.102], [3.759, 3.587, 1.457], [6.847, 11.25, 0.638]], "Si": [[9.397, 1.541, 6.413], [10.199, 10.293, 7.87], [5.921, 6.753, 9.757], [6.833, 1.511, 0.418], [8.712, 3.156, 1.807], [3.053, 10.848, 1.674], [7.664, 8.335, 2.145], [0.171, 2.349, 1.324], [2.402, 4.317, 1.016], [1.576, 2.808, 8.142]], "Te": [[7.046, 4.072, 9.044], [3.89, 4.934, 7.432], [0.745, 8.152, 6.356], [5.88, 9.806, 11.214], [9.297, 9.904, 4.448], [7.186, 3.593, 4.654], [0.533, 6.529, 2.419], [9.819, 9.505, 10.962], [6.137, 0.184, 5.223], [4.443, 9.081, 6.549], [1.002, 1.68, 4.883]], "Ti": [[3.313, 7.53, 0.531], [5.527, 1.126, 8.661], [10.166, 4.555, 7.869], [0.356, 11.048, 1.815], [4.542, 2.366, 2.706], [7.158, 9.313, 8.326], [2.138, 4.551, 4.407]]}}, "run_times": ["r²SCAN response to a field in our DFT code, 8 runs (99 to 104 atoms): 32 to 45 s each on one H100.", "r²SCAN+rVV10 relaxation in our DFT code, 4 runs (99 to 104 atoms): 72 to 185 s each on 8 vCPUs (AMD EPYC, Intel Xeon).", "r²SCAN+rVV10 force constants in our DFT code, along moves proposed by the learned potential PET-MAD-S 1.6, 4 runs (99 to 104 atoms): 201 to 228 s each on 8 vCPUs (AMD EPYC, Intel Xeon)."]}